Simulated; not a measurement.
{"formula": "Sc2Ni6Si", "space_group": "P-3m1", "property": "Bader charges", "method": {"name": "r²SCAN, with Bader's analysis of the density", "program": "our DFT code", "known_error": "In our tests on over 100 crystals, our DFT code's and VASP's mean charges of an element differed by 0.01 e in the median, and by about 0.3 e at most, in perchlorates, where our DFT code's match a calculation with all the electrons."}, "notes": ["A Bader charge is not an oxidation state: in a salt it's usually smaller, and in an alloy it also counts how the atoms share the space.", "Our own script averages the atoms' charges, and gives any maximum of the density on a bond between two like atoms of a non-metal or metalloid to those atoms.", "Electrons between the atoms, as in an electride, count as an atom's unless the density has a maximum there."], "structure": {"cell": {"a": 5.002, "c": 5.318}, "sites": [["Sc", "2d", "1/3", "2/3", 0.158], ["Ni", "6i", 0.1727, 0.8273, 0.679], ["Si", "1a", 0, 0, 0]], "relaxed_in": "r²SCAN", "starting_structure": "a calculated one from the Alexandria database"}, "values": {"mean_charges_e": {"Sc": 1.61, "Ni": -0.57, "Si": 0.23}, "mean_basin_volumes_Å3": {"Sc": 10.1, "Ni": 13.7, "Si": 12.6}}, "ground_state": {"method": "r²SCAN", "program": "our DFT code", "energy_above_hull_meV_per_atom": 45, "magnetic_order": "none"}, "notes_on_the_results": {"notes": ["The remaining notes are on the crystal's structure and ground state.", "Another structure of this formula, one from Alexandria in space group C2/m, lies 8 meV per atom below the crystal."]}, "run_times": {"this_property": ["Our DFT code, r²SCAN single point with Bader charges (9 atoms, 900 k-points): 32 s on 4 vCPUs (AMD EPYC)."]}}